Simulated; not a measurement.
{"formula": "La2(SeO3)3", "space_group": "P-1", "property": "effective masses", "method": {"name": "r²SCAN without spin–orbit coupling or phonons, as the bare bands' conductivity masses, averaged over each edge's carriers at 300 K", "program": "The DFT code and BoltzTraP2 26.3.1"}, "notes": ["A carrier's mass is the harmonic mean over directions.", "The distance to the next band is the least at one k-point, among the states within 0.1 eV of the edge.", "Coordinates of k are in the reciprocal axes of the conventional cell.", "The remaining notes are on the crystal's structure and ground state.", "The gap in r²SCAN is typically 20 to 30% too narrow, by our tests."], "caution": "Some of these results are doubtful; see the notes after them.", "values": {"electron_mass_mₑ": 4.0, "electron_masses_by_direction_mₑ": {"at 9° from [111]": 2.9, "at 15° from [10−1]": 4.5, "at 12° from [1−10]": 5.7}, "electron_density_of_states_mass_mₑ": 5.3, "effective_density_of_conduction_states_at_300_K_per_cm3": 3e+20, "conduction_bottom_at": "near k = (0.18, 0.54, 0.27)", "distance_to_the_next_conduction_band_eV": 0.12, "hole_mass_mₑ": 7.8, "hole_masses_by_direction_mₑ": {"at 6° from [011]": 3.8, "at 26° from [1−11]": 10, "at 8° from [11−1]": 36}, "hole_density_of_states_mass_mₑ": 9.2, "effective_density_of_valence_states_at_300_K_per_cm3": 7e+20, "valence_top_at": "near k = (0.2, −0.18, 0.2)", "distance_to_the_next_valence_band_eV": 0.03}, "structure": {"cell": {"a": 7.209, "b": 8.109, "c": 9.386, "alpha": 70.54, "beta": 75.76, "gamma": 63.77}, "sites": [["La", "2i", 0.1303, 0.346, 0.3241], ["La", "2i", 0.2707, 0.6929, 0.8736], ["Se", "2i", 0.0528, 0.8196, 0.2589], ["Se", "2i", 0.3056, 0.2346, 0.9651], ["Se", "2i", 0.3688, 0.7787, 0.4927], ["O", "2i", 0.032, 0.3347, 0.5963], ["O", "2i", 0.1143, 0.2076, 0.1051], ["O", "2i", 0.1456, 0.7826, 0.6146], ["O", "2i", 0.1603, 0.0309, 0.8306], ["O", "2i", 0.1879, 0.436, 0.8336], ["O", "2i", 0.1889, 0.6646, 0.1469], ["O", "2i", 0.3252, 0.0073, 0.4233], ["O", "2i", 0.3977, 0.3362, 0.055], ["O", "2i", 0.4739, 0.3078, 0.3641]], "relaxed_in": "r²SCAN", "starting_structure": "a guess, made by putting other elements into another crystal's structure, and relaxing or resizing it with learned potentials"}, "ground_state": {"method": "r²SCAN", "program": "dft", "energy_above_hull_meV_per_atom": 8, "magnetic_order": "none"}, "notes_on_the_results": {"notes": ["The remaining notes are on the crystal's structure and ground state.", "The crystal lies 8 meV per atom above another structure of this formula, a measured one (COD 2010987) in space group Pnma."], "on_the_method": {"known_error": "We have no test on bands as narrow as its electrons' and holes', whose masses depend strongly on the functional, and whose real carriers often hop as small polarons."}}, "run_times": {"this_property": ["r²SCAN single point with band energies, 6 runs (28 atoms, 24 k-points): from 10 s (bands at 2 k-points) to 57 s (bands at 320 k-points) on 16 vCPUs (AMD EPYC), summing to 3.3 min.", "BoltzTraP2, band interpolation and Boltzmann transport (28 atoms, 11 bands, 308 irreducible k-points): 9 s on 4 vCPUs (AMD EPYC).", "Together these used 53 vCPU-minutes."]}}